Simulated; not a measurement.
{"material": "amorphous Ni₇₅Cu₁₇Si₈", "nominal_atomic_percent": {"Cu": 17.0, "Ni": 75.0, "Si": 8.0}, "how_its_cells_were_made": "The learned potential PET-MAD-S 1.6 cooled 6 melts of about 99 atoms (starting temperature 1600 to 2000 K) at 18 to 170 K/ps, with its pressure corrected to DFT's, to 45% of their starting temperature, and then to 300 K in a few ps. VASP, in r²SCAN at one k-point, with collinear spin from a ferromagnetic start, then relaxed each glass's atoms and volume at 0 K. So fast a quench leaves more disorder than a real glass has, and the composition may really crystallise or unmix.", "cell": "Number 5 of 5. One cell's values scatter about the glass's.", "atoms_in_the_cell": {"Cu": 16, "Ni": 73, "Si": 8}, "structure": {"method": "A learned potential's quench, relaxed in r²SCAN by VASP.", "cubic_cell_side_angstrom": 10.207, "positions_angstrom": {"Cu": [[4.07, 2.51, 8.27], [3.61, 0.67, 1.3], [1.89, 7.28, 2.91], [9.29, 4.15, 0.37], [9.95, 5.81, 8.6], [2.16, 1.57, 9.66], [2.2, 8.89, 1.21], [6.34, 9.1, 8.57], [2.28, 9.45, 9.24], [1.94, 8.82, 6.83], [7.54, 2.65, 9.06], [7.57, 5.04, 8.43], [1.24, 3.22, 1.22], [1.04, 0.89, 1.6], [5.48, 6.3, 7.72], [1.71, 0.82, 5.52]], "Ni": [[5.39, 8.98, 0.64], [6.36, 6.67, 2.01], [1.9, 2.35, 3.47], [0.85, 6.67, 6.51], [2.17, 4.91, 7.95], [8.74, 7.44, 2.25], [5.99, 0.76, 2.12], [7.98, 7.41, 8.23], [3.16, 8.04, 4.83], [6.03, 6.8, 9.92], [8.79, 5.79, 6.25], [6.55, 4.96, 5.93], [1.5, 5.44, 0.17], [8.02, 8.63, 0.18], [4.14, 8.13, 8.92], [9.63, 0.12, 6.12], [10.16, 0.64, 3.77], [4.25, 1.49, 3.54], [0.18, 8.95, 2.43], [2.37, 5.77, 4.86], [10.18, 9.71, 10.18], [0.19, 7.43, 0.41], [3.25, 0.45, 7.43], [7.01, 0.57, 10.18], [9.57, 2.72, 2.55], [7.57, 6.68, 4.2], [9.57, 1.76, 10.15], [8.42, 9.27, 4.14], [8.13, 3.85, 4.38], [6.88, 4.43, 0.61], [4.03, 10.11, 5.21], [4.88, 8.55, 6.71], [1.85, 2.48, 7.29], [0.76, 0.45, 7.99], [1.82, 7.18, 8.83], [9.55, 2.21, 7.69], [5.56, 0.8, 7.0], [0.77, 8.74, 4.73], [10.1, 8.4, 8.23], [8.29, 5.03, 2.42], [8.54, 0.1, 8.35], [0.32, 4.28, 6.67], [9.15, 8.04, 6.07], [5.83, 8.42, 4.48], [3.15, 3.73, 10.08], [3.81, 2.21, 5.82], [7.28, 9.45, 6.38], [8.3, 6.3, 0.23], [6.91, 8.89, 2.42], [5.31, 2.4, 0.33], [3.22, 6.78, 6.99], [4.32, 8.95, 2.75], [0.75, 3.49, 9.07], [8.68, 0.27, 1.77], [4.1, 4.45, 6.62], [2.41, 4.95, 2.43], [4.03, 4.03, 4.05], [10.0, 6.66, 4.2], [9.98, 2.45, 5.19], [5.97, 2.74, 4.93], [4.21, 6.49, 3.19], [4.62, 0.4, 9.32], [7.82, 1.55, 3.63], [3.86, 7.22, 1.04], [5.35, 4.32, 9.1], [4.84, 6.38, 5.36], [6.01, 3.16, 2.58], [6.11, 3.08, 7.25], [2.32, 10.0, 3.4], [7.76, 1.54, 6.08], [0.43, 4.42, 3.91], [3.73, 5.89, 9.37], [4.69, 4.96, 1.35]], "Si": [[0.2, 5.72, 2.01], [6.17, 0.42, 4.62], [8.27, 3.63, 6.62], [7.69, 2.36, 1.29], [6.07, 5.08, 3.67], [2.07, 3.6, 5.36], [6.89, 7.28, 6.22], [3.65, 3.0, 1.97]]}}, "density": {"method": "The volume that VASP's r²SCAN gave after the learned potential's quench.", "known_error": "Against 31 measured amorphous metals it was 3% high on average, and its root-mean-square error in a change was 9%.", "g_per_cm3": 8.63}}